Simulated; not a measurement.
{"formula": "Sc3Mn3Al7Si5", "space_group": "P6_3/mmc", "property": "surface energy and work function", "of": {"face": "(0 0 0 1)", "terminations": ["3 Al, with Si at 0.38 Å beneath it as cut", "Sc3AlSi3, with 3 Al at 1.51 Å beneath it as cut"]}, "method": {"name": "r²SCAN on a slab", "program": "dft", "known_error": "In our r²SCAN tests on four faces of Fe and Ni, work functions were 0.25 to 1.0 eV too low, and Fe's mean surface energy matched measurement; other magnets' are untested."}, "notes": ["The slab was started in the crystal's magnetic order, and no other was tried at the face.", "The surface stress is rough: in our test on one face of a metal, it went from 0.8 to 1.9 N/m with the mesh and the thickness.", "The moments are sizes, for each element's outermost atoms, however deep those lie. Each is within a sphere whose radius is about 0.4 of its atom's shortest bond, so a change in that bond at the face changes the value by that alone.", "The slab's two sides differ, so its energy and stress are their means, and any pair of numbers is in the order of the terminations.", "The slab is bare and stoichiometric. A learned potential (PET-OMat) chose its cut and starting positions, from which r²SCAN relaxed it, with its middle held. A reconstruction may have been missed, and no other thickness was tried."], "caution": "The crystal's structure or ground state is in some doubt; see the notes after the results.", "structure": {"cell": {"a": 8.278, "c": 8.902}, "sites": [["Sc", "6h", 0.2005, 0.401, 0.25], ["Mn", "6g", 0.5, 0, 0], ["Al", "2b", 0, 0, 0.25], ["Al", "12k", 0.1643, 0.3286, 0.58], ["Si", "4f", "1/3", "2/3", 0.0374], ["Si", "6h", 0.5598, 0.1196, 0.25]], "relaxed_in": "r²SCAN", "starting_structure": "a measured one from the Crystallography Open Database", "slab": {"atoms": 72, "thickness_A": 17.8, "surface_cell": {"a": 8.28, "b": 8.28, "gamma": 120.0}}}, "values": {"mean_surface_energy_J_per_m2": 1.66, "work_function_eV": [4.51, 4.06], "mean_tensile_surface_stress_averaged_over_directions_N_per_m": 0.9, "outer_atoms_move_out_from_slab_middle_A": [{"Al": 0.15}, {"Sc": -0.05, "Al": -0.38, "Si": 0.08}], "moment_within_spheres_of_topmost_atoms_μB": [{"Mn": 2.41}, {"Mn": 0.97}], "their_moment_within_spheres_in_the_crystal_μB": [{"Mn": 0.58}, {"Mn": 0.58}]}, "ground_state": {"method": "r²SCAN", "program": "dft", "energy_above_hull_meV_per_atom": 9, "magnetic_order": "antiferromagnetic"}, "notes_on_the_results": {"notes": ["The cut breaks 15.2 Sc–Al (2.98 to 3.05 Å), 10.1 Al–Si (2.61 Å), 10.1 Sc–Mn (3.12 Å), 5.1 Al–Al (2.80 Å), 5.1 Mn–Si (2.38 Å) and 5.1 Sc–Si (2.68 Å) bonds per nm², besides 5.1 Al–Al (3.03 Å) contacts, for the two new faces together.", "The remaining notes are on the crystal's structure and ground state.", "DFT often gives a metal weak moments that the real one lacks, so this one's may not be real."]}, "run_times": {"this_property": ["The learned potential PET-OMat, first guess at the structure, which DFT may not use (36 atoms): 7 s on 4 vCPUs (AMD EPYC).", "The learned potential PET-OMat, screening and relaxations of candidate slabs, 4 runs: from 35 s (at most 96 atoms, 1 face) to 6.9 min (at most 200 atoms, 10 faces) on 16 vCPUs (AMD EPYC), summing to 10 min.", "r²SCAN relaxation in a fixed cell, 3 runs (72 atoms, 25 k-points, spin-polarised, cell with vacuum): from 10 s (7 steps) to 32 s (8 steps) on one H100 GPU, summing to 62 s.", "r²SCAN relaxation in a fixed cell, 2 runs (72 atoms, 15 k-points, spin-polarised, cell with vacuum): 6.1 min (6 steps) and 7.2 min (7 steps) on 16 vCPUs (AMD EPYC).", "r²SCAN single point, 7 runs (spin-polarised): from 43 s (36 atoms, 392 k-points) to 7.0 min (72 atoms, 49 k-points, cell with vacuum) on 16 vCPUs, summing to 30 min.", "r²SCAN single point (72 atoms, 49 k-points, spin-polarised, cell with vacuum): 13 s on one H100 GPU.", "Together these used 14 vCPU-hours and 75 s of an H100.", "These runs were for 5 cuts of its faces together."]}}